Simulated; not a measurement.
{"formula": "CsKTcF6", "space_group": "P-31c", "property": "magnetic ground state among collinear orders", "method": {"name": "r²SCAN", "program": "dft", "known_error": "On insulators without a U in our tests, it told rightly whether a magnet has a net moment or is an antiferromagnet in 124 of 135, missed measured ordered moments by 0.4 μB on average, and gave an order to 9 of 22 that really have none. Its competing phases and elements may have used any of our builds. Put on one zero, their energies agreed within 0.13 meV per atom in nine of ten, but about one magnetic run in fifty ended in another state."}, "notes": ["The moments are spins alone, and a site's is that within a sphere whose radius is about 0.4 of its atom's shortest bond. That holds only a third to three quarters of a 4d or 5d ion's spin."], "caution": "Some of these results are doubtful; see the notes after them.", "values": {"magnetic_order": "ferromagnetic", "kind_of_order_is_decided_in_this_method": false, "net_moment_μB_per_formula_unit": 3.0, "magnetisation_T": 0.17, "site_moments_μB": {"Tc": 1.74, "F": 0.07}}, "structure": {"cell": {"a": 6.364, "c": 11.454}, "sites": [["Cs", "2b", 0, 0, 0], ["K", "2c", "1/3", "2/3", 0.25], ["Tc", "2d", "2/3", "1/3", 0.25], ["F", "12i", 0.0792, 0.4168, 0.6539]], "relaxed_in": "r²SCAN", "starting_structure": "a calculated one from the Alexandria database"}, "ground_state": {"method": "r²SCAN", "program": "dft", "energy_above_hull_meV_per_atom": 42}, "notes_on_the_results": {"notes": ["The lowest orders that were compared lie within 1 meV per magnetic atom of each other, so in this method the crystal would order only below about 10 K, if at all, unless other pairs of spins couple more strongly.", "The magnetic order is undecided, since the lowest states are too close to rank with confidence. One of them has opposed spins and no net moment, and the values are for another.", "This is the lowest state found from 12 collinear starts. With the full k-points, and relaxed only where that promised a gain, the best other state, in which the share of Tc–Tc pairs that are opposed is none at 6.36 Å and all at 6.80 Å, lies within 0.1 meV per Tc of it.", "Without a U, the gap in r²SCAN of a compound with moments on an open d shell can be several times too narrow."]}}